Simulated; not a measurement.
{"formula": "UI2Br2", "space_group": "C2/c", "property": "electric field gradients and quadrupole couplings", "method": {"name": "r²SCAN+rVV10", "program": "dft", "known_error": "In our tests on 74 crystals, none a known magnet or with a U, 83 quadrupole couplings lay typically 10% from the measured ones, but small ones can be far off, and in four salts with nearly degenerate d orbitals Fe's Mössbauer splittings were mostly 1.6 to 3 times too large."}, "notes": ["The gradients are for atoms at rest. Vzz is the tensor's principal value of largest size. A coupling is the size of eQVzz/h, for the isotope's tabulated quadrupole moment Q (Stone, IAEA, INDC(NDS)-0833, 2021).", "Spin–orbit coupling is left out, which can move the gradients at and beside U and I. In our tests it moved some heavy elements' by next to nothing, and Bi's in Bi₂Se₃ by over half.", "The gradients are those of the magnetic state, whose order, uneven filling of the orbitals or slight distortion can give a site a gradient or an asymmetry that the structure's symmetry forbids. Where it makes a site's atoms differ, the largest is given. An NQR line leaves out the hyperfine field of that order, which would split it.", "The remaining notes are on the crystal's structure and ground state.", "A partly filled 5f shell has several states in r²SCAN, and a calculation can end in one that is up to 0.1 eV per atom above the lowest, with another gap and another ranking of the magnetic orders.", "The ground state's moments on uranium are the spins alone, without the orbital moments that spin–orbit coupling brings. The real moments on uranium, and their order, may be quite different, or they may vanish.", "r²SCAN puts the filled 5f levels of uranium too high and the empty ones too low, so the real gap may be much wider than r²SCAN's, as it was by 1.5 to 2 eV in our tests of three dioxides.", "With spin–orbit coupling a gap in r²SCAN+rVV10 is usually too narrow, so it needn't be nearer the real one than the gap without.", "r²SCAN+rVV10 can choose the wrong magnetic order, or give one to a crystal that really has none."], "caution": "The crystal's structure or ground state is in some doubt; see the notes after the results.", "values": {"sites": {"U": {"Vzz_1e21_V_per_m2": null}, "I": {"Vzz_1e21_V_per_m2": 9.61, "asymmetry": 0.2, "isotope": "127I", "quadrupole_coupling_size_MHz": 160, "highest_NQR_line_MHz": 47.6}, "Br": {"Vzz_1e21_V_per_m2": -10.4, "asymmetry": 0.36, "Vzz_axis": "at 89° to its shortest bond (to U)", "isotope": "79Br", "quadrupole_coupling_size_MHz": 77.3, "highest_NQR_line_MHz": 39.4}}}, "structure": {"cell": {"a": 13.503, "b": 8.225, "c": 7.27, "beta": 90.72}, "sites": [["U", "4e", 0, 0.1437, 0.25], ["I", "8f", 0.134, 0.3823, 0.104], ["Br", "8f", 0.1154, 0.1077, 0.5847]], "relaxed_in": "r²SCAN+rVV10", "starting_structure": "a calculated one, made by putting other elements into a structure from the Materials Project or the Crystallography Open Database and relaxing it with the learned potential PET-OMat"}, "ground_state": {"method": "r²SCAN+rVV10", "program": "dft", "energy_above_hull_meV_per_atom": 30, "magnetic_order": "ferromagnetic", "kind_of_order_is_decided_in_this_method": false}, "notes_on_the_results": {"notes": ["In 10²¹ V/m², Vzz comes out as +5.29 (asymmetry 0.37) at U. That isn't given as a value, since the f shell may be partly filled, and this calculation can't be relied on for which of its orbitals are filled.", "By Löwdin's projections, Br's p orbital along the axis of Vzz holds 1.81 electrons, and the two across it 1.70 each on average. These counts move charge from anions to cations, so they compare only between sites with like neighbours, and to about 0.03 electron. In our tests an imbalance of under 0.2 electron followed the gradient poorly.", "The remaining notes are on the crystal's structure and ground state.", "The crystal's relaxation moved far from the starting structure.", "The magnetic order is undecided, since an order that lay near or below parallel spins in rougher runs has no final run on this structure."]}, "run_times": {"this_property": ["r²SCAN+rVV10 single point with electric field gradients (20 atoms, 60 k-points, spin-polarised): 16 min on 32 vCPUs (Intel Xeon).", "r²SCAN+rVV10 single point (20 atoms, 60 k-points, spin-polarised): 11 min on 32 vCPUs (Intel Xeon).", "Together these used 15 vCPU-hours."]}}